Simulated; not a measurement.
{"formula": "SrCaYBiO6", "space_group": "P-1", "property": "dielectric response", "method": {"name": "r²SCAN perturbation theory, at 0 K", "program": "dft", "known_error": "In our tests of r²SCAN on salts of Pb or Bi, without spin–orbit coupling, the static permittivity was typically 17% from the measured one and up to 68% (12 crystals), and no electronic permittivity under 10 was compared with a measurement."}, "notes": ["The indices and the reflectance, at normal incidence, hold well below the gap and above the vibrations, and the polarisability is by Clausius and Mossotti's relation. A single permittivity is a mean over directions, and the single index and the reflectance follow from the mean electronic permittivity. The principal indices are listed lowest first, and the birefringence is their spread.", "Tensors have x along a and y in the plane of a and b, and a Born tensor is that of the atom at its site's listed position, with a row for each direction of the field. An element's sites are numbered in the structure's order.", "The listed frequencies are harmonic, at Γ and transverse, with each degenerate set given once. Stability away from Γ wasn't calculated.", "The remaining notes are on the crystal's structure and ground state.", "The gap in r²SCAN is typically 20 to 30% too narrow, by our tests."], "caution": "The crystal's structure or ground state is in some doubt; see the notes after the results.", "values": {"static_permittivity": 21.9, "electronic_permittivity": 4.17, "ionic_permittivity": 17.7, "refractive_index": 2.04, "principal_refractive_indices": [2.031, 2.04, 2.058], "birefringence": 0.027, "reflectance_below_the_gap": 0.117, "electronic_polarisability_Å3_per_formula_unit": 17.6, "static_permittivity_tensor": [[17.6, -2.1, -0.1], [-2.1, 17.3, -0.1], [-0.1, -0.1, 30.8]], "electronic_permittivity_tensor": [[4.18, 0.03, 0], [0.03, 4.22, -0.01], [0, -0.01, 4.12]], "born_charges_e": [{"site": "Sr", "mean": 2.43, "tensor": [[2.46, -0.09, -0.07], [-0.18, 2.44, 0.01], [0.04, 0.09, 2.4]]}, {"site": "Ca", "mean": 2.43, "tensor": [[2.5, 0.15, -0.1], [0.24, 2.47, 0], [0.06, -0.12, 2.33]]}, {"site": "Y1", "mean": 4.27, "tensor": [[4.23, 0.47, 0.55], [-0.29, 4.41, -0.15], [-0.56, -0.26, 4.18]]}, {"site": "Y2", "mean": 4.29, "tensor": [[4.25, -0.32, 0.65], [0.4, 4.35, 0.02], [-0.4, 0.37, 4.26]]}, {"site": "Bi1", "mean": 4.72, "tensor": [[4.68, 0.23, -0.33], [-0.17, 4.79, 0.12], [0.31, 0.09, 4.7]]}, {"site": "Bi2", "mean": 4.76, "tensor": [[4.74, -0.24, -0.38], [0.21, 4.8, 0], [0.24, -0.14, 4.74]]}, {"site": "O1", "mean": -2.3, "tensor": [[-2.0, 0.08, -0.11], [0.18, -1.74, -0.03], [-0.06, 0.02, -3.16]]}, {"site": "O2", "mean": -2.31, "tensor": [[-2.44, -0.69, 0.02], [-0.75, -2.7, 0.11], [0.04, 0.17, -1.8]]}, {"site": "O3", "mean": -2.34, "tensor": [[-2.57, -0.76, 0.02], [-0.72, -2.62, -0.07], [0.05, -0.06, -1.84]]}, {"site": "O4", "mean": -2.3, "tensor": [[-2.52, 0.67, 0.04], [0.66, -2.57, 0.08], [0.07, 0.04, -1.82]]}, {"site": "O5", "mean": -2.31, "tensor": [[-2.43, 0.64, 0.03], [0.68, -2.67, -0.16], [0.04, -0.17, -1.82]]}, {"site": "O6", "mean": -2.32, "tensor": [[-1.95, -0.06, -0.09], [-0.18, -1.78, 0.07], [-0.04, 0.01, -3.23]]}], "infrared_active_frequencies_cm-1": [75, 84, 106, 112, 119, 126, 135, 145, 173, 181, 188, 202, 207, 216, 227, 238, 244, 255, 263, 279, 305, 314, 325, 341, 361, 375, 430, 506, 511, 522, 525, 549, 554], "permittivity_that_each_adds": [4.55, 0.2, 0.96, 0.39, 0.04, 1.67, 0.16, 1.31, 0.53, 0.1, 0.04, 0.84, 0.87, 0.38, 0.17, 0.17, 0.18, 0.04, 0.72, 1.04, 0.21, 0.39, 0.78, 0.77, 0.06, 0.0, 0.04, 0.08, 0.11, 0.32, 0.25, 0.01, 0.34], "other_optical_frequencies_cm-1": [113, 119, 129, 139, 150, 174, 188, 205, 235, 246, 280, 285, 328, 336, 380, 386, 387, 420, 495, 509, 514, 627, 656, 659], "highest_polar_longitudinal_frequency_cm-1": 665}, "structure": {"cell": {"a": 5.788, "b": 5.964, "c": 8.309, "alpha": 90.01, "beta": 89.86, "gamma": 89.89}, "sites": [["Sr", "2i", 0.0106, 0.5501, 0.2491], ["Ca", "2i", 0.4864, 0.0485, 0.2502], ["Y", "1a", 0, 0, 0], ["Y", "1h", 0.5, 0.5, 0.5], ["Bi", "1b", 0, 0, 0.5], ["Bi", "1e", 0.5, 0.5, 0], ["O", "2i", 0.1164, 0.0294, 0.7406], ["O", "2i", 0.1903, 0.2895, 0.4474], ["O", "2i", 0.2052, 0.3071, 0.045], ["O", "2i", 0.294, 0.8091, 0.4384], ["O", "2i", 0.3154, 0.7948, 0.063], ["O", "2i", 0.4062, 0.5585, 0.7589]], "relaxed_in": "r²SCAN", "starting_structure": "a calculated one from the Materials Project"}, "ground_state": {"method": "r²SCAN", "program": "dft", "energy_above_hull_meV_per_atom": 3, "magnetic_order": "none"}, "notes_on_the_results": {"notes": ["Of the 17.7 that the ions add to the mean permittivity, 4.55 comes from the vibration at 75 cm⁻¹ (kinetic energy 39% Bi, 39% O and 13% Ca) and 1.67 from that at 126 cm⁻¹ (34% Ca, 34% Bi, 16% Y and 13% O). The polar vibrations' mean frequency, weighted by what each adds and taken over inverse squares, is 119 cm⁻¹.", "The lowest optical vibration's kinetic energy is 39% Bi, 39% O and 13% Ca, and the highest one's 100% O.", "The structure's symmetry forbids piezoelectricity.", "The remaining notes are on the crystal's structure and ground state.", "Learned potentials relaxed some other structures of this formula and put them higher, and DFT didn't calculate them, so one may still be lower."]}, "run_times": {"this_property": ["r²SCAN DFPT Γ-point phonons, permittivity and Born charges with their ground state (20 atoms, 60 k-points, further k-points of its own for the field's response): 93 s on 16 vCPUs (Intel Xeon)."]}}